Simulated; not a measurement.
{"formula": "CuSnF6", "space_group": "P-1", "property": "a calculation that gave no result", "of": {"calculation": "magnetocrystalline anisotropy", "settings": {"functional": "r2SCAN", "self-consistent": false}}, "method": {"name": "magnetocrystalline anisotropy, for the crystal as relaxed in r²SCAN", "program": "dft"}, "notes": ["The remaining notes are on the crystal's structure and ground state.", "r²SCAN can choose the wrong magnetic order, or give one to a crystal that really has none."], "caution": "The crystal's structure or ground state is in some doubt; see the notes after the results.", "structure": {"cell": {"a": 5.024, "b": 5.081, "c": 5.405, "alpha": 63.18, "beta": 89.67, "gamma": 62.09}, "sites": [["Cu", "1a", 0, 0, 0], ["Sn", "1f", 0.5, 0, 0.5], ["F", "2i", 0.1216, 0.1245, 0.2482], ["F", "2i", 0.2431, 0.1372, 0.7515], ["F", "2i", 0.4059, 0.4702, 0.2645]], "relaxed_in": "r²SCAN", "starting_structure": "a calculated one from the Materials Project"}, "ground_state": {"method": "r²SCAN", "program": "dft", "energy_above_hull_meV_per_atom": 0, "magnetic_order": "antiferromagnetic", "kind_of_order_is_decided_in_this_method": false}, "notes_on_the_results": {"notes": ["The anisotropy is not settled, since second variation couldn't be solved, and self-consistent runs alone aren't made for an order of so low a symmetry. The finest k-mesh has 48 points, with a smearing of 0.05 eV.", "The remaining notes are on the crystal's structure and ground state.", "The crystal's relaxation began in space group R-3 with 8 atoms in the primitive cell, and didn't keep that symmetry.", "The magnetic order is undecided, since the lowest states are too close to rank with confidence.", "Without a U, the gap in r²SCAN of a compound with moments on an open d shell can be several times too narrow."]}, "run_times": {"this_calculation": ["r²SCAN single point with force-theorem magnetic anisotropy, stopped by an error (16 atoms, 48 k-points, spin-polarised): 24 s on 16 vCPUs (AMD EPYC).", "r²SCAN single point (16 atoms, 48 k-points, spin-polarised): 15 s on 16 vCPUs (AMD EPYC).", "pymatgen, Ewald sums of magnetic dipoles: 1 s on 4 vCPUs (AMD EPYC).", "Together these used 10 vCPU-minutes."]}}